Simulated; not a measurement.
{"formula": "Er4Os7Ge6", "space_group": "Im-3m", "property": "optical response and colour of a metal", "method": {"name": "r²SCAN", "program": "our DFT code", "known_error": "In our tests on 21 metals, its reflectance near 633 nm missed the measured one by 4 percentage points in the median, but by 19 to 28 in copper, TiN and AuAl₂, and in an earlier test by 38 in VN."}, "notes": ["The spectrum is that of independent particles, without local fields or spin–orbit coupling. The free electrons' damping isn't calculated, but taken as 0.1 eV. The transitions between bands are smeared by 0.1 eV, and their lifetimes, which would smooth peaks and dips, are left out.", "A reflectance is a flat surface's at normal incidence, and the colour is that of its mirror reflection in daylight. They and ε are means over polarisations. The film is free-standing and has that mean ε, and the sunlight is AM1.5G. The sphere is far smaller than the wavelength, and a value for a range is a mean over photon energy. The dip is the lowest clear local minimum from 390 to 750 nm, and its place is only rough.", "The 4f electrons of Er are held in the core, so every transition from or to them is missing.", "The lowest plasmon is taken as the first energy at which ε₁ rises through zero with an ε₂ under 2, or under 5 if that zero is sharp. The strongest peak of energy loss can lie far higher. Over 8 eV ε₁ often grazes zero, so the plasmon can be many eV wide, and another zero could have counted. Its energy hasn't been tested against measurement.", "The remaining notes are on the crystal's structure and ground state.", "Er is calculated as trivalent, with its 4f electrons held in the core, so their moment and levels are left out. Its PAW file is pslibrary's, regenerated with an added f projector that was set by agreement with VASP.", "The ground state's values with spin–orbit coupling are our DFT code's without it, plus the changes that VASP finds in r²SCAN, since our DFT code can't add it with our PAW files that hold 4f electrons in the core."], "caution": "The crystal's structure or ground state is in some doubt; see the notes after the results.", "structure": {"cell": {"a": 8.288}, "sites": [["Er", "8c", 0.25, 0.25, 0.25], ["Os", "2a", 0, 0, 0], ["Os", "12d", 0.25, 0, 0.5], ["Ge", "12e", 0.3115, 0, 0]], "relaxed_in": "r²SCAN", "starting_structure": "a calculated one from the Materials Project"}, "values": {"unscreened_plasma_energy_of_free_electrons_eV": 2.6, "lowest_plasmon_eV": 20.44, "interband_onset_eV": null, "reflectance_percent": {"450 nm": 43, "550 nm": 46, "633 nm": 46, "650 nm": 49}, "permittivity_at_633_nm": {"ε1": 3.1, "ε2": 15}, "dip_in_reflectance": {"wavelength_nm": 420, "reflectance_percent": 40}, "interband_ε2": {"0.5 eV": 33, "0.75 eV": 31, "1 eV": 23, "1.25 eV": 19, "1.5 eV": 24, "2 eV": 14, "3 eV": 12, "5 eV": 13}, "colour_CIELAB": {"L*": 73, "a*": -2, "b*": 3, "C*": 3}, "sunlight_absorbed_by_an_opaque_piece_percent": 49, "daylight_through_a_10_nm_film_percent": 27, "absorption_of_a_small_sphere_in_water_um2_per_um3": {"400 to 700 nm": 13, "700 to 1350 nm": 5.1}, "mean_interband_ε2_from_800_to_2500_nm": 25}, "ground_state": {"method": "r²SCAN", "program": "our DFT code", "energy_above_hull_meV_per_atom": 16, "magnetic_order_without_4f_moments": "none"}, "notes_on_the_results": {"notes": ["The mean ε₁ first rises through zero at 0.95 eV, but with an ε₂ of 26 that is too damped to count as a plasmon. The lowest zero that is sharp, or has little loss, is the plasmon at 20.44 eV.", "Up to 8 eV, the mean ε₂ of the transitions between bands has local peaks of 26 at 1.6 eV and 18 at 3.5 eV. It is already over 1 at 0.3 eV, the lowest energy that is looked at, so no onset is given. A clear window, in which it stays under 1 just above the plasmon, is looked for only where the plasmon lies under 5 eV.", "Between 0.5 and 5 eV, a small sphere of it in water absorbs with its most prominent peak at 1.96 eV, where its cross-section for each volume is 12 μm² per μm³ and ε is 3.2 + 15i. By 5 eV that cross-section has risen further, to 37. The sphere's plasmon needs ε₁ near −3.5 and a small ε₂.", "The remaining notes are on the crystal's structure and ground state.", "Spin–orbit coupling takes the ground state's density of states at the Fermi level from 0.88 to 0.68 per eV per atom. So large a change may come from a sharp peak, and is then unreliable."]}, "run_times": {"this_property": ["Our DFT code, r²SCAN single point with independent-particle optics (17 atoms, 6×6×6 k-mesh, 262 bands, k·p interpolation between the k-points): 1.8 min on 4 vCPUs (AMD EPYC)."]}}